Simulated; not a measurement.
{"formula": "AgGaTeSe", "space_group": "Cc", "property": "Seebeck coefficient against doping and temperature", "of": {"carriers": "electrons"}, "method": {"name": "Boltzmann equation at a constant relaxation time, on r²SCAN's bands with spin–orbit coupling and without rVV10", "program": "The DFT code and BoltzTraP2 26.3.1", "known_error": "In our tests on 18 doped crystals with gaps under 1 eV in r²SCAN, it missed 76 measured coefficients by 24 μV/K in the median, and nine in ten by under 100."}, "notes": ["BoltzTraP2 interpolated the bands from 310 k-points that symmetry leaves distinct, and misses further points near the edges by about 2 meV.", "Each mass is that of one parabolic band with as many electrons and the same conductivity or Seebeck coefficient. Those are of the electrons alone, and count the undoped crystal's own among them.", "The values without an axis are for grains of all orientations side by side. In so low a symmetry the axes are the conductivity's principal ones, which are found anew at each doping and temperature.", "While one sign of carrier conducts, the coefficient depends on how the relaxation time changes with energy, and not on its length. The second set of values has scattering in proportion to the density of states, which in doped crystals missed measurements by more, nearly always falling short, and sometimes had the wrong sign.", "Doping only moves the Fermi level in the static crystal's bands, which is crude at 10²¹ per cm³. Phonon drag and polarons are left out, and whether the crystal can be so doped or so heated isn't calculated.", "The remaining notes are on the crystal's structure and ground state.", "r²SCAN+rVV10 puts Cu's and Ag's filled d levels too high, so such a compound's gap is typically 0.6 to 1.1 eV too narrow, and can close."], "caution": "Some of these results are doubtful; see the notes after them.", "values": {"net_doping_per_cm3": [1e+18, 1e+19, 1e+20, 1e+21], "seebeck_coefficient_microvolt_per_K": {"300 K": [-196, -64, null, null], "600 K": [-287, -122, null, null], "900 K": [-336, -170, -71, null]}, "seebeck_coefficient_with_scattering_by_density_of_states_microvolt_per_K": {"300 K": [-145, -27, null, null], "600 K": [-224, -64, null, null], "900 K": [-273, -99, 5, null]}, "seebeck_coefficient_by_axis_microvolt_per_K": {"best conducting": {"300 K": [-196, -64, null, null], "600 K": [-286, -121, null, null], "900 K": [-336, -169, -72, null]}, "second": {"300 K": [-195, -65, null, null], "600 K": [-288, -122, null, null], "900 K": [-338, -171, -72, null]}, "third": {"300 K": [-196, -64, null, null], "600 K": [-286, -121, null, null], "900 K": [-336, -169, -68, null]}}, "conductivity_over_relaxation_time_1e18_per_ohm_m_s": {"300 K": [0.27, 2.2, null, null], "600 K": [0.24, 2.1, null, null], "900 K": [0.22, 1.9, 11, null]}, "conductivity_over_relaxation_time_by_axis_1e18_per_ohm_m_s": {"best conducting": {"300 K": [0.3, 2.4, null, null], "600 K": [0.26, 2.3, null, null], "900 K": [0.24, 2.1, 12, null]}, "second": {"300 K": [0.26, 2.1, null, null], "600 K": [0.23, 2.0, null, null], "900 K": [0.21, 1.8, 11, null]}, "third": {"300 K": [0.26, 2.1, null, null], "600 K": [0.23, 2.0, null, null], "900 K": [0.21, 1.8, 10, null]}}, "undoped_seebeck_coefficient_microvolt_per_K": {"600 K": -417, "900 K": -298}, "undoped_seebeck_coefficient_with_scattering_by_density_of_states_microvolt_per_K": {"600 K": -607, "900 K": -402}, "undoped_seebeck_coefficient_by_axis_microvolt_per_K": {"best conducting": {"600 K": -370, "900 K": -290}, "second": {"600 K": -443, "900 K": -296}, "third": {"600 K": -448, "900 K": -308}}, "undoped_conductivity_over_relaxation_time_1e18_per_ohm_m_s": {"600 K": 0.0024, "900 K": 0.05}, "undoped_conductivity_over_relaxation_time_by_axis_1e18_per_ohm_m_s": {"best conducting": {"600 K": 0.0028, "900 K": 0.055}, "second": {"600 K": 0.0023, "900 K": 0.048}, "third": {"600 K": 0.0023, "900 K": 0.047}}, "undoped_carriers_of_each_sign_per_cm3": {"600 K": 8300000000000000.0, "900 K": 2e+17}, "fermi_level_above_the_conduction_band_bottom_eV": {"300 K": [0.02, 0.16, null, null], "600 K": [-0.04, 0.14, null, null], "900 K": [-0.11, 0.1, 0.47, null]}, "conductivity_mass_in_electron_masses": {"300 K": [0.1, 0.13, null, null], "600 K": [0.12, 0.14, null, null], "900 K": [0.13, 0.15, 0.25, null]}, "seebeck_mass_in_electron_masses": {"300 K": [0.093, 0.1, null, null], "600 K": [0.099, 0.11, null, null], "900 K": [0.11, 0.11, 0.17, null]}, "highest_power_factor_over_relaxation_time_1e10_W_per_m_K2_s": {"300 K": 1.1, "600 K": 3.1, "900 K": 5.7}, "doping_at_that_power_factor_per_cm3": {"300 K": 2e+18, "600 K": 8e+18, "900 K": 1e+20}, "seebeck_coefficient_at_that_power_factor_microvolt_per_K": {"300 K": -139, "600 K": -135, "900 K": -70}, "with_a_coefficient_of_at_least_100_microvolt_per_K": {"highest_power_factor_over_relaxation_time_1e10_W_per_m_K2_s": {"900 K": 5.6}, "doping_at_that_power_factor_per_cm3": {"900 K": 2e+19}, "seebeck_coefficient_at_that_power_factor_microvolt_per_K": {"900 K": -132}}, "gap_of_these_bands_eV": 0.71}, "structure": {"cell": {"a": 8.706, "b": 8.704, "c": 7.113, "beta": 126.12}, "sites": [["Ag", "4a", 0, 0.135, 0], ["Ga", "4a", 0.0229, 0.3848, 0.4991], ["Te", "4a", 0.152, 0.1351, 0.7505], ["Se", "4a", 0.1268, 0.3899, 0.2485]], "relaxed_in": "r²SCAN+rVV10", "starting_structure": "a calculated one from the Open Quantum Materials Database"}, "ground_state": {"method": "r²SCAN+rVV10", "program": "dft", "energy_above_hull_meV_per_atom": 12, "magnetic_order": "none"}, "notes_on_the_results": {"notes": ["The undoped crystal's own electrons and holes change the coefficient by 10 μV/K or more up to 10¹⁸ per cm³ at 900 K, and the second set's often at heavier doping and lower temperature too. Those values hang on the gap, and on giving electrons and holes the same relaxation time. r²SCAN usually makes a gap too narrow. HSE06 gives these bands a gap of 1.20 eV.", "The bands have a gap of 0.71 eV, against a gap of 0.81 eV without spin–orbit coupling.", "Within 0.3 eV of their bottom, the conduction bands have minima at Γ (one valley).", "The undoped values hang on the gap, and the coefficient above all on the assumption that electrons and holes have the same relaxation time. At 600 K they hold only for a perfect crystal, since a real one's defects can outnumber so few carriers. At 300 K the gap is too wide for the sums to give them.", "A null Seebeck coefficient at one doping is where the Fermi level would lie over 0.5 eV beyond the gap, which wasn't calculated.", "The highest power factor is sought among the dopings of 10¹⁷ to 10²¹ per cm³ that give the coefficient the carriers' own sign, and leave the Fermi level within 0.5 eV of the gap. At 900 K it is still rising at one of those limits. At 900 K its coefficient is under 100 μV/K in size, so the carriers' own conduction of heat would leave a poor thermoelectric."]}, "run_times": {"this_property": ["r²SCAN single point, 2 runs (8 atoms): 15 s (48 k-points) and 31 s (180 k-points) on 4 vCPUs (AMD EPYC).", "r²SCAN single point with band energies (8 atoms, 5×5×5 k-mesh, bands at 171 k-points): 18 s on 16 vCPUs (AMD EPYC).", "r²SCAN single point with band energies (8 atoms, 5×5×5 k-mesh, bands at 5 k-points): 20 s on 4 vCPUs (AMD EPYC).", "r²SCAN+SOC single point with band energies, 4 runs (8 atoms, 80 k-points): from 23 s (bands at 29 k-points) to 70 s (bands at 129 k-points) on 16 vCPUs (AMD EPYC), summing to 3.1 min.", "BoltzTraP2, band interpolation and Boltzmann transport (8 atoms, 12 bands, 310 irreducible k-points): 22 s on 4 vCPUs (AMD EPYC).", "BoltzTraP2, band interpolation and search for valleys (8 atoms, 12 bands, 310 irreducible k-points): 17 s on 4 vCPUs (AMD EPYC).", "Together these used 62 vCPU-minutes."]}}